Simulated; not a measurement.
{"material": "ZnO with Na on 25% of the cation sites and Ga on 25% of the cation sites, stress-free", "series": ["ZnO with 12 Na on cation sites and 12 X on cation sites, in a cell of 48 formula units, stress-free: the element X changes", "ZnO with n Na on cation sites and n Ga on cation sites, in a cell of 48 formula units, stress-free: the number n changes"], "method": "Plane-wave PAW DFT in our DFT code, with static nuclei, in a neutral periodic cell of 48 formula units, Zn24Na12Ga12O48. Structures were searched with the learned potential PET-MAD, which also proposed the steps, and relaxed on r²SCAN+rVV10's forces at the k-point (¼, ¼, ¼). Values in r²SCAN, PBEsol and LDA are each relaxed again in that functional, on its own lattice, and HSE06's are single points on the r²SCAN+rVV10 structures. Energies, gaps and charges are taken on four k-points that include Γ, after a search for lower electronic states, which also tries spin in the main method, and in the others if the gap is narrow. A gap is between the last filled and the first empty level there, a defect's included. The smooth cutoff is centred at 570 eV, or 510 eV in HSE06. The cell's size and c/a are free, and it keeps its hexagonal shape. The cations are in one fixed quasi-random arrangement. Coordinations are Hoppe's effective ones, with their weighted bond lengths. The dopants' and vacancies' sites aren't searched again in the reversed state, so it can differ in energy. Uniform reversal is a climbing elastic band on which the columns of atoms along c are held in step. The atoms are otherwise free. A barrier is its top over the starting state. That top wasn't tested for a second unstable direction, so a lower way may lie beside it. The polarisation is half the charge that a reversal moves along c, by Berry phases. Those phases, and the images' and the reversed state's energies, are at (¼, ¼, ¼). The steepest slope is the field along c at which the band's own path would run downhill throughout. Nothing is relaxed in a field, so it only estimates the intrinsic coercive field. Real films switch by nuclei and moving walls, at lower fields. The free path holds no atoms, and its barrier depends on the cell's size. It was searched with PET-MAD, on which its way between the saddles rests. The other methods have only the saddle that is highest in the main one.", "known_errors": ["The checks against measurements give mean differences, for r²SCAN+rVV10 unless another method is named. Our marks were set beforehand. A value's is in brackets, and changes between compositions or stresses have to be within 50% of their size, with 80% going the right way.", "The polarisation, against the remanent one of AlScN, AlBN, AlYN, AlGdN, GaScN and ZnMgO films: 7% off on 15 values (mark 10%); the changes are 37% off; 6 of 6 go the right way. This met our marks.", "The steepest slope of a uniform reversal's energy against its polarisation, in stress-free cells, against alloy films' coercive fields: 4.0 times as large on 9 values (mark 50%). This missed our marks. In clamped AlScN it's 6 times. Films switch by nuclei and moving walls.", "That slope's relative changes, against those of coercive fields: the changes are 39% off; 12 of 14 go the right way. This met our marks.", "Barriers have no measured values. Other dopants weren't checked, nor the effects of vacancies.", "VASP's r²SCAN+rVV10 differs by 1% on 6 barriers (of 228 meV per formula unit on average).", "In undoped crystals, on 24 barriers (of 409 meV per formula unit on average), the differences from the RPA are 3% for r²SCAN+rVV10, 4% for r²SCAN, 8% for PBEsol, 4% for LDA and 2% for HSE06.", "The free path is searched twice, the second time harder, and the lower sound one is kept. ", "Our DFT code warns that the Berry phases' mesh is coarse, but 2×2×4 k-points changed 7 polarisations by 0.2% at most.", "Another quasi-random arrangement of the dopants changed 12 uniform barriers by 4% on average, and 19 meV per formula unit at most."], "starting_state": {"r²SCAN+rVV10": {"a_A": 3.299, "c_A": 5.23, "c_over_a": 1.586, "mean_u": 0.3831, "least_and_most_buckling_of_a_column_A": [0.39, 0.77], "volume_per_cation_site_A3": 24.64, "by_element": {"Zn": {"coordination": 3.8, "bond_A": 1.963, "bader_charge_e": 1.28}, "Na": {"coordination": 4.0, "bond_A": 2.204, "bader_charge_e": 0.86}, "Ga": {"coordination": 3.7, "bond_A": 1.853, "bader_charge_e": 1.89}, "O": {"coordination": 3.3, "bond_A": 1.945, "bader_charge_e": -1.33}}}, "gap_eV": {"r²SCAN+rVV10": 0.57, "HSE06": 1.59}}, "uniform_reversal": {"by the layered hexagonal structure": {"motion": "Each buckled layer flattens, and buckles the other way.", "barrier_meV_per_formula_unit": {"r²SCAN+rVV10": 51.0, "r²SCAN": 58.7, "PBEsol": 58.5, "LDA": 52.8, "HSE06": 79.6}, "polarisation_uC_per_cm2": {"r²SCAN+rVV10": 78.5, "r²SCAN": 78.0, "PBEsol": 78.5, "LDA": 80.8}, "steepest_slope_as_a_field_there_and_back_MV_per_cm": {"r²SCAN": [13.9, 14.0], "PBEsol": [13.9, 13.5], "LDA": [12.2, 13.6]}, "reversed_state's_energy_meV_per_formula_unit": {"r²SCAN+rVV10": -3.4, "r²SCAN": -2.8, "PBEsol": -2.7, "LDA": -3.4}, "no_field": "In r²SCAN+rVV10 the band takes another way, or is too irregular for one.", "r²SCAN+rVV10": {"anions'_mean_travel_against_the_cations_A": 1.198, "effective_charge_of_an_anion_over_that_travel_e": -2.02, "images": {"charge_switched_uC_per_cm2": [0.0, 0.0, 0.3, 2.2, 5.9, 9.9, 15.3, 21.5, 28.2, 34.2, 41.6, 48.4, 53.9, 57.7, 80.6, 98.4, 92.8, 101.5, 112.3, 122.3, 131.2, 139.0, 145.3, 150.3, 154.1, 157.0], "energy_meV_per_formula_unit": [0.0, 1.6, 1.8, 0.8, 5.0, 12.6, 22.3, 31.3, 38.0, 42.0, 45.0, 46.3, 46.8, 46.8, 43.5, 51.2, 50.6, 49.3, 47.8, 44.4, 37.3, 27.3, 16.2, 6.2, -0.8, -3.4], "largest_force_left_eV_per_A": 0.07}}, "top": {"r²SCAN+rVV10": {"a_A": 3.489, "c_A": 4.431, "c_over_a": 1.27, "mean_u": 0.5241, "least_and_most_buckling_of_a_column_A": [-0.16, 0.07], "volume_per_cation_site_A3": 23.36, "by_element": {"Zn": {"coordination": 4.2, "bond_A": 2.008, "bader_charge_e": 1.3}, "Na": {"coordination": 4.7, "bond_A": 2.239, "bader_charge_e": 0.85}, "Ga": {"coordination": 4.2, "bond_A": 1.908, "bader_charge_e": 1.92}, "O": {"coordination": 3.8, "bond_A": 1.996, "bader_charge_e": -1.34}}}, "gap_eV": {"r²SCAN+rVV10": 0.81, "HSE06": 1.93}}}}, "lowest_free_path_found": {"search": "PET-MAD relaxed 10 paths, towards 1 reversed state. The one that was kept, by its r²SCAN+rVV10 top, began as the route by the layered hexagonal structure, taken by single columns. It has 14 high summits in PET-MAD, of which r²SCAN+rVV10 refined 1.", "barrier_meV_per_formula_unit": {"r²SCAN+rVV10": 35.1, "r²SCAN": 32.1, "HSE06": 29.2}, "r²SCAN+rVV10": {"barrier_eV_per_cell": 1.68, "barrier_over_the_lowest_uniform_one": 0.69, "columns_at_the_top": {"under a fifth of the way": 10, "on their way": 2, "over four fifths of the way": 12}}, "top": {"r²SCAN+rVV10": {"a_A": 3.348, "c_A": 5.144, "c_over_a": 1.536, "mean_u": 0.5094, "least_and_most_buckling_of_a_column_A": [-0.69, 0.74], "volume_per_cation_site_A3": 24.96, "by_element": {"Zn": {"coordination": 3.8, "bond_A": 1.964, "bader_charge_e": 1.28}, "Na": {"coordination": 4.0, "bond_A": 2.235, "bader_charge_e": 0.86}, "Ga": {"coordination": 3.8, "bond_A": 1.856, "bader_charge_e": 1.9}, "O": {"coordination": 3.3, "bond_A": 1.942, "bader_charge_e": -1.33}}}, "gap_eV": {"r²SCAN+rVV10": 0.85, "HSE06": 1.96}}}, "changes": {"from": "ZnO, stress-free", "the barrier to uniform reversal by the layered hexagonal structure, in meV per formula unit": {"r²SCAN+rVV10": -56.6, "r²SCAN": -60.1, "PBEsol": -63.2, "LDA": -71.6, "HSE06": -51.6, "methods_agree_on_the_sign": "yes"}, "the barrier on the lowest free path found, in meV per formula unit": {"r²SCAN+rVV10": -31.8, "r²SCAN": -29.8, "HSE06": -26.5, "methods_agree_on_the_sign": "yes among these, but there is no value in PBEsol and LDA"}, "the polarisation that reverses by the layered hexagonal structure, in μC/cm²": {"r²SCAN+rVV10": -6.9, "r²SCAN": -6.9, "PBEsol": -7.1, "LDA": -7.5, "methods_agree_on_the_sign": "yes"}}, "r²SCAN+rVV10_structure_at_the_top_by_the_layered_hexagonal_structure": {"cell_A": [[10.468, 0.0, 0.0], [0.0, 12.087, 0.0], [0.0, 0.0, 8.863]], "fractional_positions": {"Zn": "0.0019 0.9921 0.9763; 0.1583 0.2482 0.9796; 0.9992 0.9892 0.4464; 0.1556 0.2429 0.4428; 0.0013 0.1581 0.7155; 0.1521 0.4074 0.7163; 0.9968 0.6740 0.2168; 0.0022 0.5057 0.4545; 0.9882 0.6642 0.7096; 0.3416 0.1791 0.2149; 0.5073 0.4156 0.2173; 0.5092 0.2513 0.4892; 0.5011 0.9362 0.2200; 0.5082 0.9254 0.7111; 0.8412 0.2488 0.9566; 0.6795 0.9985 0.4601; 0.8445 0.2474 0.4690; 0.6817 0.1595 0.7064; 0.8364 0.4141 0.7009; 0.6696 0.4972 0.9459; 0.8201 0.9169 0.1829; 0.6651 0.5022 0.4819; 0.8336 0.7586 0.4608; 0.6766 0.6744 0.7127", "Na": "0.9897 0.1555 0.2127; 0.1600 0.4169 0.2097; 0.1819 0.9149 0.2168; 0.1738 0.9270 0.7168; 0.3336 0.0090 0.9678; 0.3317 0.0169 0.4724; 0.3319 0.1787 0.7162; 0.5059 0.4237 0.7177; 0.3299 0.4853 0.9754; 0.3392 0.6520 0.7112; 0.6555 0.0106 0.9617; 0.8307 0.7388 0.9661", "Ga": "0.9970 0.4998 0.9689; 0.1667 0.7473 0.9408; 0.1659 0.7525 0.4870; 0.5119 0.2578 0.9464; 0.4937 0.7483 0.9577; 0.3310 0.6579 0.2290; 0.3281 0.4562 0.4755; 0.4992 0.7526 0.4731; 0.6678 0.1766 0.2229; 0.8259 0.4217 0.2226; 0.6602 0.6622 0.2185; 0.8353 0.9189 0.7334", "O": "0.9815 0.9755 0.2217; 0.1705 0.2403 0.2099; 0.9981 0.1583 0.4806; 0.1514 0.4155 0.4706; 0.9825 0.9996 0.7282; 0.1434 0.2528 0.7403; 0.9903 0.1587 0.9683; 0.1395 0.4181 0.9680; 0.9715 0.5093 0.2126; 0.1728 0.7218 0.2466; 0.0028 0.6698 0.4704; 0.1533 0.8998 0.4759; 0.9855 0.5045 0.7416; 0.1547 0.7322 0.7175; 0.0230 0.6564 0.9833; 0.1538 0.8918 0.9751; 0.3540 0.0216 0.2291; 0.5180 0.2551 0.2349; 0.3337 0.2213 0.4711; 0.5055 0.4206 0.4660; 0.3610 0.0008 0.7246; 0.5344 0.2480 0.7322; 0.3528 0.2057 0.9836; 0.5218 0.4107 0.9907; 0.3451 0.5053 0.2556; 0.4959 0.7234 0.2399; 0.3365 0.6881 0.4694; 0.5256 0.8996 0.4534; 0.3150 0.4806 0.6790; 0.5166 0.7535 0.7273; 0.3309 0.6799 0.9976; 0.5092 0.8892 0.0056; 0.6749 0.0190 0.2306; 0.8163 0.2690 0.2341; 0.6746 0.1681 0.4600; 0.8363 0.4230 0.4605; 0.6784 0.9985 0.7114; 0.8329 0.2561 0.7190; 0.6684 0.1906 0.9989; 0.8358 0.4238 0.9927; 0.6754 0.5075 0.2371; 0.8140 0.7432 0.2307; 0.6559 0.6706 0.4631; 0.8343 0.9139 0.4962; 0.6896 0.5154 0.7194; 0.8340 0.7559 0.7135; 0.6360 0.6562 0.9961; 0.8335 0.9154 0.9522"}}, "notes_on_the_results": {"doubts": ["In PBEsol and LDA no saddle was found near the free path's top, so it has no value there."]}, "run_times": ["one route's r²SCAN+rVV10 relaxations and elastic bands in our DFT code, with starts and steps from PET-MAD (96 atoms): 2,279 s on 8 vCPUs (Intel Xeon).", "a search for paths with PET-MAD, and its r²SCAN+rVV10 saddles in our DFT code, 2 runs (96 atoms): 4,564 to 4,760 s each on 16 vCPUs (AMD EPYC, Intel Xeon).", "r²SCAN+rVV10 single points in our DFT code, with a search for lower electronic states and Bader charges (96 atoms): 699 s on 8 vCPUs (AMD EPYC).", "the phases, bands and saddle relaxed again in r²SCAN, in our DFT code, with steps from PET-MAD (96 atoms): 2,460 s on 8 vCPUs (AMD EPYC).", "r²SCAN single points in our DFT code, with a search for lower electronic states (96 atoms): 473 s on 8 vCPUs (AMD EPYC).", "the phases, bands and saddle relaxed again in PBEsol, in our DFT code, with steps from PET-MAD (96 atoms): 1,281 s on 8 vCPUs (AMD EPYC).", "PBEsol single points in our DFT code, with a search for lower electronic states (96 atoms): 588 s on 8 vCPUs (AMD EPYC).", "the phases, bands and saddle relaxed again in LDA, in our DFT code, with steps from PET-MAD (96 atoms): 704 s on 8 vCPUs (AMD EPYC).", "LDA single points in our DFT code, with a search for lower electronic states (96 atoms): 685 s on 8 vCPUs (Intel Xeon).", "HSE06 single points in our DFT code, with a search for lower electronic states (96 atoms): 128 s on one H100.", "r²SCAN+rVV10 single points in our DFT code, with a search for lower electronic states and Berry phases (96 atoms): 1,321 s on 8 vCPUs (Intel Xeon).", "r²SCAN single points in our DFT code, with a search for lower electronic states and Berry phases (96 atoms): 469 s on 8 vCPUs (AMD EPYC).", "PBEsol single points in our DFT code, with a search for lower electronic states and Berry phases (96 atoms): 633 s on 8 vCPUs (Intel Xeon).", "LDA single points in our DFT code, with a search for lower electronic states and Berry phases (96 atoms): 336 s on 8 vCPUs (AMD EPYC)."]}